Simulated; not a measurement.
{"formula": "CsDyCdSe3", "space_group": "Cmcm", "property": "the f ion's valence, multiplet and levels, and the gap that they leave", "method": {"name": "the Hubbard-I limit, starting from the crystal as relaxed in r²SCAN+rVV10", "program": "Elk 10.2.4; Quantum ESPRESSO 7.5 for the free ion's tabulated level and orbital", "run_in": "PBEsol", "as_run": ["Hubbard-I limit, from all-electron PBEsol without spin in Elk, with Dy's 4f electrons held in its core. The model omits their mixing with the bands, and their crystal field. The count is changed on every Dy at once, so a dilute one's levels may differ."], "by_quantity": ["effective moment of the f ion: the free ion's multiplets, at 300 K", "position of the lowest empty 4f level, valence of the f ion: Hubbard-I limit"], "in_general": "All-electron PBEsol holds the f electrons in the core. Half an electron more or fewer gives the energy to gain or lose one. The free ion's multiplets are added, scaled to the lanthanides' measured spectra and ionisation energies (NIST). Mixing, crystal field and relaxation are left out. The loss energy is within 0.4 eV of EuO's and Ce₂O₃'s measured gaps, the gain energy 1 eV under Eu₂O₃'s (arXiv:1203.6771, cond-mat/0503667). Elk gives the crystal's levels, Quantum ESPRESSO the free ion's level and orbital, and TRIQS its multiplets. Our own scripts integrate the orbital's repulsion, add these up and choose the valence.", "caveats": ["PBEsol puts the filled bands too high.", "The f level, and any gap that it sets, moves by about 0.3 eV with the size of the sphere in which the f electrons are held.", "Our PAW files hold the 4f electrons of Dy in the core, as those of a trivalent ion, so its 4f moments and levels are left out unless a method treats that shell by name."]}, "notes": ["Hubbard-I limit, from all-electron PBEsol without spin in Elk, with Dy's 4f electrons held in its core. The model omits their mixing with the bands, and their crystal field. The count is changed on every Dy at once, so a dilute one's levels may differ."], "values": {"f_ion's_valence_in_the_Hubbard-I_limit": 3, "energy_to_lift_an_f_electron_into_the_empty_bands_in_the_Hubbard-I_limit_in_eV": 5.7, "energy_to_bring_an_electron_from_the_filled_bands_into_the_f_shell_in_the_Hubbard-I_limit_in_eV": 3.2, "gap_in_the_Hubbard-I_limit_where_it_is_zero_or_a_4f_level_sets_it_in_eV": null, "PBEsol_gap_of_the_bands_other_than_f_at_the_valence_in_the_Hubbard-I_limit_in_eV": 2.0, "free_f_ion's_effective_moment_at_300_K_in_μB": 10.6}, "structure": {"cell": {"a": 4.239, "b": 15.825, "c": 11.058}, "sites": [["Cs", "4c", 0, 0.257, 0.25], ["Dy", "4a", 0, 0, 0], ["Cd", "4c", 0, 0.543, 0.25], ["Se", "4c", 0, 0.9407, 0.25], ["Se", "8f", 0, 0.3792, 0.5439]], "relaxed_in": "r²SCAN+rVV10", "starting_structure": "a measured one from the Crystallography Open Database"}, "notes_on_the_results": {"notes": ["Dy is trivalent here, with nine 4f electrons. For each Dy, it would cost 5.7 eV to lift one into the empty bands and 3.2 eV to bring one in from the filled bands.", "With trivalent Dy, the other bands have a gap of 2.0 eV, which PBEsol usually makes 1 to 2 eV too small. PBEsol puts the filled bands too high. With Eu³⁺ filling the cells of 15 hosts, the cost of gaining an electron came out 0.2 to 2 eV under the peak of its charge-transfer absorption in them (Dorenbos, J. Mater. Chem. C 11, 8129, 2023), and least so beside Ti, V or S. The 4f levels lie outside that gap, though they may lie just inside the true one.", "Before rounding, the two costs add up to 8.9 eV. Of that, 2.0 eV is the bands' gap, and −0.7 eV comes from Hund's rules and spin–orbit coupling. The other 7.6 eV is mostly the screened repulsion U between evenly spread 4f electrons, and partly the Fermi level's shift as the other bands fill or empty.", "The free ion's ground multiplet is ⁶H15/2, with g = 1.32 and a saturated moment of 9.9 μB, and the next lies 439 meV higher. Its effective moment at 300 K is 10.6 μB.", "Leaving the ion in an excited multiplet gives further strong peaks, which cost up to 5.1 eV more in photoemission (3.2 for the strongest peak), and up to 2.7 eV more in inverse photoemission."]}, "run_times": {"this_calculation": ["Elk, PBEsol all-electron ground state with f electrons in the core, 3 runs (12 atoms): 2.2 to 3.0 min each on 16 vCPUs (AMD EPYC), summing to 7.6 min."]}}